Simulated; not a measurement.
{"formula": "PuI3Br", "space_group": "Imma", "property": "magnetic ground state among collinear orders", "method": {"name": "r²SCAN+rVV10", "program": "dft", "known_error": "On compounds of Ce, Yb and the actinides in our tests, it told rightly whether a magnet has a net moment or is an antiferromagnet in 29 of 41, and gave moments to 30 of 43 that have no magnetic order."}, "notes": ["The moments are spins alone, and a site's is that within a sphere whose radius is about 0.4 of its atom's shortest bond.", "A label such as I1 counts that element's sites, in the structure's order.", "The values with spin–orbit coupling rest on a further run, with no atom moved and the spins started along c. All the others leave it out. A small change in an actinide's spin doesn't show that the coupling matters little.", "A partly filled 5f shell has several states in r²SCAN, and a calculation can end in one that is up to 0.1 eV per atom above the lowest, with another gap and another ranking of the magnetic orders.", "The moments on plutonium are the spins alone, without the orbital moment, which opposes the spin and is usually as large or larger. The real moments on plutonium, and their order, may be quite different, or they may vanish.", "r²SCAN puts the filled 5f levels of plutonium too high and the empty ones too low, so the real gap may be much wider than r²SCAN's, as it was by 1.5 to 2 eV in our tests of three dioxides."], "caution": "Some of these results are doubtful; see the notes after them.", "structure": {"cell": {"a": 8.793, "b": 9.758, "c": 9.775}, "sites": [["Pu", "4c", 0.25, 0.25, 0.25], ["I", "4e", 0, 0.25, 0.0336], ["I", "8g", 0.25, 0.5472, 0.25], ["Br", "4e", 0, 0.25, 0.4358]], "relaxed_in": "r²SCAN+rVV10", "starting_structure": "a calculated one from the Alexandria database"}, "values": {"magnetic_order": "antiferromagnetic", "kind_of_order_is_decided_in_this_method": true, "net_moment_μB_per_formula_unit": 0.0, "site_moments_μB": {"Pu": [4.36, -4.36], "I1": [0.09, -0.09], "I2": [0.14, -0.14], "Br": [0.06, -0.06]}, "with_spin_orbit": {"sizes_of_spin_moments_μB": {"Pu": 4.14}}, "without_it_on_the_same_k_points": {"sizes_of_spin_moments_μB": {"Pu": 4.36}}, "list_of_orders": [{"order": "the ground state's order (spins opposed in none of the Pu–Pu pairs at 4.39 Å and half at 6.92 Å)", "energy_meV_per_magnetic_atom": -5.1}, {"order": "spins opposed in all of the Pu–Pu pairs at 4.39 Å and half at 6.92 Å", "energy_meV_per_magnetic_atom": -3.8}, {"order": "spins opposed in none of the Pu–Pu pairs at 4.39 Å and all at 6.92 Å", "energy_meV_per_magnetic_atom": -2.9}, {"order": "spins opposed in all of the Pu–Pu pairs at 4.39 Å and none at 6.92 Å", "energy_meV_per_magnetic_atom": -2.1}, {"order": "parallel spins", "energy_meV_per_magnetic_atom": 0}]}, "ground_state": {"method": "r²SCAN+rVV10", "program": "dft", "energy_above_hull_meV_per_atom": 87}, "notes_on_the_results": {"notes": ["By their coarse meshes of k-points, the list's energies can be several meV off.", "Spins are parallel out to 4.40 Å, and opposed in half of the Pu–Pu pairs at 6.91 Å and in half at 8.19 Å. The spins form alternating (011) layers, 6.9 Å apart.", "This is the lowest state found from 12 collinear starts. The list's distances and energies, per Pu, are from rougher runs with fewer k-points, on the structure relaxed from parallel spins. With the two compared states relaxed and with the full k-points, this state lies 5.5 meV per Pu below parallel spins. The list leaves out further states, from −1.0 up.", "The ground state's band edges weren't searched for again with spin–orbit coupling, so its gap with that may be too wide."]}}